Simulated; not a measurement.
{"formula": "Rb2Ag2MgCl6", "space_group": "R-3m", "property": "relaxed structure and formation energy", "method": {"name": "r²SCAN+rVV10", "program": "dft"}, "notes": ["A learned potential took the relaxation's first steps, and DFT finished it. No distortion of lower symmetry was looked for, except any that an order of spins or orbitals brings, so the crystal may be unstable against one.", "The hull is built from a list of measured and predicted phases of these elements, in the same method. Most of those were relaxed by a learned potential and then loosely by DFT, which in a few left the potential's cell as it was.", "In our tests the cohesive energies of 22 transition metals missed by 0.4 eV per atom on average, and a compound carries its elements' errors in proportion.", "The formation energy is relative to bcc Rb, fcc Ag, hcp Mg and Cl₂ molecules.", "Our list of phases has no other structure of this formula, so none was compared.", "r²SCAN+rVV10 puts Cu's and Ag's filled d levels too high, so such a compound's gap is typically 1 to 2 eV too narrow, and can close."], "values": {"formation_energy_eV_per_atom": -1.62, "energy_above_hull_meV_per_atom": 95, "cohesive_energy_eV_per_atom": 3.23, "band_gap_eV": 3.16, "gap_is_direct": true, "least_direct_gap_eV": 3.16, "density_g_per_cm3": 3.37, "volume_Å3_per_atom": 27.95, "magnetic_order": "none", "dimensions_of_bonding": 3, "is_polar": false, "nearest_neighbours_Å": {"Ag–Cl": 2.45, "Mg–Cl": 2.49, "Rb–Cl": 3.33}, "neighbours": {"Rb": "9 Cl (3 at 3.33 and 6 at 3.83 Å) and 1 Ag at 3.51 Å [3 more Cl at 4.20 Å]", "Ag": "3 Cl at 2.45 Å and 1 Ag at 2.85 Å [AgCl₃ trigonal plane]", "Mg": "6 Cl at 2.49 Å [MgCl₆ octahedron, angles 86 to 94°]", "Cl": "1 Ag at 2.45 Å, 1 Mg at 2.49 Å and 3 Rb (1 at 3.33 and 2 at 3.83 Å)"}, "lowest_mixture_of_other_formulas": [{"formula": "Rb2MgCl4", "space_group": "I4/mmm", "share_of_atoms": 0.636, "formation_energy_eV_per_atom": -2.31, "structure_is_from": "the Materials Project"}, {"formula": "AgCl", "space_group": "Fm-3m", "share_of_atoms": 0.364, "formation_energy_eV_per_atom": -0.673, "structure_is_from": "the Materials Project"}], "energy_above_that_mixture_meV_per_atom": 95}, "structure": {"cell": {"a": 7.616, "c": 18.362}, "sites": [["Rb", "6c", 0, 0, 0.2312], ["Ag", "6c", 0, 0, 0.4224], ["Mg", "3a", 0, 0, 0], ["Cl", "18h", 0.1479, 0.8521, 0.084]], "relaxed_in": "r²SCAN+rVV10", "before_relaxation": {"source": "a calculated one from the Alexandria database", "space_group": "R-3m", "cell": {"a": 7.729, "c": 19.274}, "sites": [["Rb", "6c", 0, 0, 0.2246], ["Ag", "6c", 0, 0, 0.4212], ["Mg", "3a", 0, 0, 0], ["Cl", "18h", 0.1478, 0.8522, 0.0817]]}}, "notes_on_the_results": {"notes": ["Through its 3 Cl, Ag shares corners with 3 Mg. Through its 6 Cl, Mg shares corners with 6 Ag. That count leaves out Rb.", "No moments survive from a start with parallel spins.", "The band gap is direct, at Γ."], "on_the_method": {"known_error": "On compounds with a large volume per atom in our tests, it missed measured formation enthalpies by 0.06 eV per atom and volumes by 1.7% on average. Its competing phases and elements may have used any of our builds. Put on one zero, their energies agreed within 0.13 meV per atom in nine of ten, but about one magnetic run in fifty ended in another state."}}, "run_times": {"relaxation_and_ground_state": ["The learned potential PET-MAD, first guess at the structure, which DFT may not use (11 atoms): 10 s on 4 vCPUs (Intel Xeon).", "r²SCAN+rVV10 single point, 2 runs (11 atoms): 8 s (3×3×3 k-mesh, spin-polarised) and 9 s (5×5×5 k-mesh) on 4 vCPUs (Intel Xeon).", "r²SCAN+rVV10 relaxation (11 atoms, 3×3×3 k-mesh, 5 steps): 8 s on 4 vCPUs (Intel Xeon).", "r²SCAN+rVV10 single point with band energies, 2 runs (11 atoms, 3×3×3 k-mesh): 7 s (bands at 3 k-points) and 12 s (bands at 32 k-points) on 4 vCPUs.", "Together these used 3.6 vCPU-minutes."]}}